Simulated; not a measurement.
{"formula": "BaCu2Ga", "space_group": "Pmmn", "property": "Bader charges", "method": {"name": "r²SCAN, with Bader's analysis of the density", "program": "our DFT code", "known_error": "In our tests on over 100 crystals, our DFT code's and VASP's mean charges of an element differed by 0.01 e in the median, and by about 0.3 e at most, in perchlorates, where our DFT code's match a calculation with all the electrons."}, "notes": ["A Bader charge is not an oxidation state: in a salt it's usually smaller, and in an alloy it also counts how the atoms share the space.", "Our own script averages the atoms' charges, and gives any maximum of the density on a bond between two like atoms of a non-metal or metalloid to those atoms.", "Electrons between the atoms, as in an electride, count as an atom's unless the density has a maximum there."], "caution": "The crystal's structure or ground state is in some doubt; see the notes after the results.", "structure": {"origin_choice": 2, "cell": {"a": 4.311, "b": 6.817, "c": 6.096}, "sites": [["Ba", "2a", 0.25, 0.25, 0.1056], ["Cu", "4e", 0.25, 0.0645, 0.5812], ["Ga", "2b", 0.25, 0.75, 0.3724]], "relaxed_in": "r²SCAN", "starting_structure": "a calculated one from the Alexandria database"}, "values": {"mean_charges_e": {"Ba": 1.17, "Cu": -0.4, "Ga": -0.36}, "mean_basin_volumes_Å3": {"Ba": 30.2, "Cu": 18.3, "Ga": 22.9}}, "ground_state": {"method": "r²SCAN", "program": "our DFT code", "energy_above_hull_meV_per_atom": 19, "magnetic_order": "none"}, "notes_on_the_results": {"notes": ["The remaining notes are on the crystal's structure and ground state.", "Another structure of this formula, one from the Materials Project in space group R-3m, lies 14 meV per atom below the crystal."]}, "run_times": {"this_property": ["Our DFT code, r²SCAN single point with Bader charges (8 atoms, 480 k-points): 71 s on 4 vCPUs (Intel Xeon)."]}}